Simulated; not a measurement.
{"formula": "V4GeSiC2", "space_group": "P-6m2", "property": "orbital make-up of the electronic states", "method": {"name": "r²SCAN, with Löwdin's projections of the states", "program": "our DFT code", "known_error": "In our tests on 61 crystals, our DFT code and VASP agreed within 0.05 eV on a centre and 1 point on a share nine times in ten, but another choice of orbitals often changes a share by 10 to 60% of itself, and typically moves a centre by 0.1 eV, or by 0.3 for an early metal's d and 0.7 for a metal's p."}, "notes": ["Our DFT code projects the states on free atoms' orbitals, made orthogonal by Löwdin's method, and our own script averages over energy, so counts and shares are approximate.", "A shell's centre is the mean energy of the middle 80% of its filled states, over all its element's atoms, and its marks are the means around their 10% and 90% points. Its count includes its share of the bonds, so a formally empty shell has one too.", "Energies are from the Fermi level, and states are counted down to −17 eV. A shell may have gaps between its marks, so its centre is a mean and needn't be a level. Weight in a distant band can pull a mark far out, and the centre too.", "Densities of states are of both spins, and are converged to about 5%, except beside narrow peaks and in dips. Those at the Fermi level are averaged over about 0.1 eV, so beside a steep edge they take in its tail.", "The rest of the states lies in shells that aren't named, such as most elements' outer s, or in no orbital, as between the atoms. Most metals' empty p shells aren't projected on, so their neighbours' counts and shares take in part of that weight."], "structure": {"cell": {"a": 2.975, "c": 11.957}, "sites": [["V", "2g", 0, 0, 0.3452], ["V", "2h", "1/3", "2/3", 0.1629], ["Ge", "1a", 0, 0, 0], ["Si", "1d", "1/3", "2/3", 0.5], ["C", "2i", "2/3", "1/3", 0.2531]], "relaxed_in": "r²SCAN", "starting_structure": "a calculated one from the Open Quantum Materials Database"}, "values": {"filled_shells": {"V 3d": {"electrons_per_atom": 3.9, "centre_eV": -2.88, "lower_mark_eV": -6.9, "upper_mark_eV": -0.5}, "Ge 4s": {"electrons_per_atom": 1.4, "centre_eV": -9.29, "lower_mark_eV": -11.9, "upper_mark_eV": -5.0}, "Ge 4p": {"electrons_per_atom": 2.8, "centre_eV": -4.02, "lower_mark_eV": null, "upper_mark_eV": -1.7}, "Si 3p": {"electrons_per_atom": 2.8, "centre_eV": -3.96, "lower_mark_eV": null, "upper_mark_eV": -1.7}, "C 2p": {"electrons_per_atom": 3.3, "centre_eV": -4.72, "lower_mark_eV": -6.2, "upper_mark_eV": -3.5}}, "states_at_the_fermi_level_per_eV_per_atom": 0.57, "mean_states_per_eV_per_atom_in_ranges_from_the_fermi_level": {"−1.5 to 0 eV": 0.45, "−0.3 to 0 eV": 0.42, "0 to 0.3 eV": 0.67, "0 to 1.5 eV": 0.91}, "shares_at_the_fermi_level_percent": {"V 3d": 86, "Si 3p": 4, "Ge 4p": 4, "C 2p": 3, "Ge 4s": 1, "the rest": 2}, "states_at_the_fermi_level_per_eV_per_atom_of_its_element": {"V 3d": 0.99, "Ge 4s": 0.052, "Ge 4p": 0.17, "Si 3p": 0.18, "C 2p": 0.06}}, "ground_state": {"method": "r²SCAN", "program": "our DFT code", "energy_above_hull_meV_per_atom": 32, "magnetic_order": "none"}, "notes_on_the_results": {"notes": ["Part of Ge 4p lies far down, among the s bands, which pull its lower mark down to −8.7 eV, so that isn't given as a value.", "Part of Si 3p lies far down, among the s bands, which pull its lower mark down to −8.3 eV, so that isn't given as a value.", "Within 1.5 eV of the Fermi level the density of states, per eV and atom and averaged over about 0.1 eV, is highest (1.49) at +1.25 eV. Within 1.5 eV of the Fermi level it is lowest (0.32) at −1.25 eV."]}, "run_times": {"this_property": ["Our DFT code, r²SCAN single point with density of states (8 atoms, 588 k-points, 3,750-point k-mesh for the density of states): 49 s on 4 vCPUs (AMD EPYC)."]}}